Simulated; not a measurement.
{"formula": "Na2SrGeI6", "space_group": "R3", "property": "Bader charges", "method": {"name": "r²SCAN+rVV10, with Bader's analysis of the density", "program": "our DFT code", "known_error": "In our tests on over 100 crystals, our DFT code's and VASP's mean charges of an element differed by 0.01 e in the median, and by about 0.3 e at most, in perchlorates, where our DFT code's match a calculation with all the electrons."}, "notes": ["A Bader charge is not an oxidation state: in a salt it's usually smaller, and in an alloy it also counts how the atoms share the space.", "Our own script averages the atoms' charges, and gives any maximum of the density on a bond between two like atoms of a non-metal or metalloid to those atoms.", "The values leave out spin–orbit coupling.", "The remaining notes are on the crystal's structure and ground state.", "The gap of a halide in r²SCAN+rVV10 is typically 25 to 35% too narrow, by our tests.", "With spin–orbit coupling a gap in r²SCAN+rVV10 is usually too narrow, so it needn't be nearer the real one than the gap without."], "structure": {"cell": {"a": 7.854, "c": 21.54}, "sites": [["Na", "3a", 0, 0, 0], ["Na", "3a", 0, 0, 0.494], ["Sr", "3a", 0, 0, 0.186], ["Ge", "3a", 0, 0, 0.6813], ["I", "9b", 0.0085, 0.7007, 0.5954], ["I", "9b", 0.0148, 0.3313, 0.7566]], "relaxed_in": "r²SCAN+rVV10", "starting_structure": "a calculated one from the Alexandria database"}, "values": {"mean_charges_e": {"Na": 0.86, "Sr": 1.54, "Ge": 0.81, "I": -0.68}, "mean_basin_volumes_Å3": {"Na": 10.0, "Sr": 20.6, "Ge": 19.7, "I": 53.1}}, "ground_state": {"method": "r²SCAN+rVV10", "program": "our DFT code", "energy_above_hull_meV_per_atom": 48, "magnetic_order": "none"}, "run_times": {"this_property": ["Our DFT code, r²SCAN+rVV10 single point with Bader charges (10 atoms, 100 k-points): 54 s on 4 vCPUs (Intel Xeon)."]}}